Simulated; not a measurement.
{"material": "amorphous Ta₅₂Ge₄₈ oxide", "nominal_atomic_percent": {"Ge": 14.72, "O": 69.33, "Ta": 15.95}, "how_its_cells_were_made": "The learned potential PET-MAD-S 1.6 cooled 6 melts of about 100 atoms (starting temperature 4000 to 4300 K) at 88 to 94 K/ps, with its pressure corrected to DFT's, to 45% of their starting temperature, and then to 300 K in a few ps. VASP, in r²SCAN+rVV10 without spin, then relaxed each glass's atoms and volume at 0 K. Springs kept the hot anions from pairing. So fast a quench leaves more disorder than a real glass has, and the composition may really crystallise or unmix.", "cell": "Number 5 of 6. One cell's values scatter about the glass's.", "atoms_in_the_cell": {"Ge": 15, "O": 70, "Ta": 16}, "structure": {"method": "A learned potential's quench, last relaxed in r²SCAN+rVV10 by our DFT code.", "cubic_cell_side_angstrom": 11.612, "positions_angstrom": {"Ge": [[5.72, 2.32, 3.27], [4.72, 8.81, 8.62], [0.58, 5.67, 3.79], [6.18, 7.26, 4.21], [10.11, 8.14, 5.03], [10.74, 3.64, 5.18], [2.52, 0.61, 5.18], [10.96, 7.61, 0.38], [2.5, 2.75, 8.97], [2.75, 9.53, 6.4], [7.55, 4.35, 4.61], [9.04, 4.04, 9.76], [11.42, 10.59, 11.47], [7.09, 4.44, 7.7], [10.98, 0.83, 5.91]], "O": [[5.86, 0.93, 2.31], [5.17, 1.02, 10.17], [0.83, 4.25, 0.38], [3.78, 8.39, 7.21], [3.72, 10.17, 9.29], [6.41, 3.24, 8.73], [6.45, 8.03, 5.74], [7.86, 4.93, 10.67], [9.08, 9.21, 7.98], [9.32, 9.2, 3.83], [3.62, 0.61, 0.8], [1.76, 4.24, 3.14], [1.59, 10.97, 11.25], [5.07, 4.91, 10.39], [5.86, 2.68, 0.32], [4.67, 6.55, 3.69], [11.38, 7.31, 4.18], [5.16, 1.92, 4.91], [5.51, 10.34, 0.66], [2.75, 0.54, 3.48], [6.47, 3.96, 6.06], [10.59, 4.72, 9.99], [7.3, 3.07, 3.48], [0.21, 9.89, 3.75], [10.42, 11.59, 7.35], [2.64, 2.23, 5.78], [3.52, 11.09, 6.08], [4.14, 7.99, 0.73], [10.1, 2.66, 1.21], [6.68, 6.13, 7.57], [11.05, 5.08, 2.59], [8.16, 7.27, 9.27], [7.5, 0.49, 11.59], [8.79, 4.25, 8.02], [9.14, 4.32, 5.24], [8.92, 2.42, 10.33], [1.23, 3.89, 8.9], [11.12, 9.01, 6.23], [3.27, 2.88, 10.51], [0.25, 4.95, 5.38], [6.2, 6.61, 0.4], [1.51, 9.94, 7.66], [0.47, 7.87, 1.67], [0.91, 0.12, 5.62], [0.2, 6.96, 10.64], [10.36, 9.23, 0.06], [9.99, 0.29, 4.56], [3.9, 3.11, 7.94], [0.07, 11.04, 1.6], [0.14, 10.07, 9.57], [7.33, 5.94, 3.98], [2.54, 5.95, 10.35], [2.05, 6.64, 3.47], [3.6, 5.48, 1.25], [4.61, 3.6, 2.85], [2.3, 8.82, 4.92], [11.18, 2.66, 3.79], [8.98, 7.36, 6.1], [2.45, 9.81, 2.21], [1.21, 1.8, 1.66], [3.72, 4.64, 5.2], [4.76, 7.58, 9.79], [6.43, 8.42, 2.9], [9.23, 0.06, 1.85], [2.0, 1.03, 8.76], [10.47, 0.32, 10.88], [9.46, 6.73, 0.53], [7.48, 8.66, 0.02], [10.85, 2.45, 6.47], [6.35, 9.13, 8.13]], "Ta": [[5.91, 8.55, 1.09], [4.27, 3.17, 6.03], [3.52, 5.13, 3.07], [0.79, 5.11, 10.4], [1.45, 8.59, 3.19], [5.2, 3.01, 10.25], [2.15, 0.12, 1.73], [10.22, 10.74, 3.12], [5.61, 0.6, 0.37], [2.02, 10.88, 9.33], [0.08, 3.3, 2.01], [7.9, 6.84, 11.06], [10.75, 9.85, 7.84], [9.17, 1.26, 0.21], [7.58, 7.82, 7.41], [4.17, 6.35, 11.21]]}}, "density": {"method": "The volume that VASP's r²SCAN+rVV10 gave after the learned potential's quench.", "known_error": "It was 4% from the measured density (root mean square) in 45 oxide glasses and dense films.", "g_per_cm3": 5.41}, "thermal_conductivity": {"method": "Calculated by the harmonic theory of Allen and Feldman, in r²SCAN+rVV10 without spin, by our plane-wave PAW DFT code. That relaxed the cell's atoms again at its volume, to 0.003 eV/Å, and found its force constants by perturbation theory, at 500 eV and Γ. They were interpolated to 4×4×4 wavevectors, with the long-ranged forces of the Born charges. A mode's diffusivity sums its couplings to the others by the heat flux, and we gave that sum's delta function a Gaussian's standard deviation of 1.1 meV, which is four spacings of the lower half of the modes. The modes have Bose–Einstein statistics, and the structure is frozen at every temperature. Anharmonicity, the long free paths of sound waves, any electrons' heat and a film's interfaces are left out.", "known_error": "It usually reads low, and it failed its check on films. For about 55 bulk oxide glasses at room temperature, it gave a median 0.8 of the measured value, and 0.65 to 1.1 for eight in ten. About a quarter of those were measured as diffusivities, which we multiplied by our own heat capacities. For 19 oxide and nitride films the median was 0.8 too, but that range was 0.5 to 1.6, and it predicted the changes between one laboratory's films no better than assuming none. In–Zn and In–Ga–Zn oxides read 0.45 to 0.75, and no oxide of Hf or Zr could be checked. Other temperatures are nearly unchecked, and the cold values can be much lower still, as Si₃N₄'s was at 100 K.", "at_300_k_w_per_m_k": 0.58, "along_x_y_and_z_at_300_k_w_per_m_k": [0.549, 0.641, 0.549], "by_temperature_w_per_m_k": {"100 K": 0.339, "150 K": 0.434, "200 K": 0.498, "250 K": 0.544, "300 K": 0.58, "400 K": 0.628, "500 K": 0.657, "600 K": 0.676}}, "dielectric_response": {"method": "Perturbation theory in r²SCAN+rVV10 by our DFT code, on a shifted 2×2×2 mesh, with the ions' part from the harmonic modes at Γ. One soft mode can dominate that part in a cell.", "known_error": "These weren't themselves checked against measurements. In 356 oxide cells both constants were a median 2% above those of a method in VASP, whose static constant erred by about 25% against measured oxides. That one was 1.6 to 1.8 times too high for five of nine films with much La or Zr, and only 0.4 to 0.6 of the four highest measured constants, those of Nb₂O₅, SrTa₂O₆, LaLuO₃ and a bismuth borate.", "electronic_dielectric_constant": 3.31, "static_dielectric_constant": 10.3, "mean_born_charges_e": {"Ge": 3.67, "O": -2.1, "Ta": 5.73}}, "run_times": ["r²SCAN+rVV10 relaxation, perturbation theory with a field and Allen–Feldman sums in our DFT code (101 atoms): 665 s on 16 vCPUs (AMD EPYC)."]}